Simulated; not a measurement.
{"formula": "MnUO4", "space_group": "Cmmm", "property": "band gap", "method": {"name": "HSE06, without phonons or spin–orbit coupling, but for the values that name the coupling", "program": "dft", "known_error": "In our tests on eight chalcogenides of divalent manganese, HSE06 missed the measured gap by 0.3 eV on average, and was about 1 eV too narrow in the one oxide."}, "notes": ["The least direct gap is taken within one spin.", "That is with the moments along c, and is only an estimate, since a magnet's band edges may be other states in the two methods.", "Coordinates of k are in the reciprocal axes of the conventional cell.", "The remaining notes are on the crystal's structure and ground state.", "A measured crystal that otherwise matches it is reported with a distortion to a lower symmetry, which the calculated one lacks.", "r²SCAN+U can choose the wrong magnetic order, or give one to a crystal that really has none."], "values": {"band_gap_eV": 1.95, "gap_type": "indirect", "valence_top_at": "zone-boundary point k = (0.5, 0.5, 0.5)", "conduction_bottom_at": "zone-boundary point k = (0, 1, 0)", "least_direct_gap_eV": 2.01, "least_direct_gap_at": "zone-boundary point k = (0.5, 0.5, 0.5)", "band_gap_with_spin_orbit_eV": 1.8, "sizes_of_the_largest_moments_within_atomic_spheres_μB": {"Mn": 4.16, "U": 0.14}}, "measured": ["Measured on MnUO4 (orthorhombic, Imma): ordered moment 4.88 μB (for Mn, 4.2 K)."], "structure": {"cell": {"a": 6.658, "b": 6.74, "c": 3.51}, "sites": [["Mn", "2a", 0, 0, 0], ["U", "2c", 0.5, 0, 0.5], ["O", "4h", 0.207, 0, 0.5], ["O", "4i", 0, 0.309, 0]], "relaxed_in": "r²SCAN+U (U = 1.7 eV on Mn and 1 eV on uranium)", "starting_structure": "a calculated one from the Alexandria database"}, "ground_state": {"method": "r²SCAN+U", "program": "dft", "energy_above_hull_meV_per_atom": 17, "band_gap_eV": 0.89, "band_gap_with_spin_orbit_eV": 0.74, "magnetic_order": "ferromagnetic"}, "notes_on_the_results": {"notes": ["Both edges belong to the majority spin.", "The gap with spin–orbit coupling is HSE06's, less the 0.15 eV that the coupling takes from the gap in r²SCAN+U on this structure."]}, "run_times": {"this_property": ["HSE06 single point with band energies (6 atoms, 90 k-points, bands at 5 k-points, spin-polarised): 71 s on 16 vCPUs (Intel Xeon)."]}}